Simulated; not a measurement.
{"formula": "C32H26N2O2S4", "space_group": "P-1", "property": "relaxed structure and formation energy", "method": {"name": "r²SCAN+rVV10", "program": "dft", "known_error": "On molecular and organic crystals with hydrogen in our tests, none with a Hubbard U, it put 14 formation energies 0.1 eV per atom below their measured enthalpies, and made volumes 5% too small, on average. Its competing phases and elements may have used any of our builds. Put on one zero, their energies agreed within 0.13 meV per atom in nine of ten, but about one magnetic run in fifty ended in another state."}, "notes": ["The hull is built from a list of measured and predicted phases of these elements, in the same method. Most of those were relaxed by a learned potential and then loosely by DFT, which in a few left the potential's cell as it was.", "The formation energy leaves out zero-point energy, which matters with so much hydrogen.", "The cohesive energy is relative to free atoms, and not to free molecules.", "An organic compound can lie far above the hull and still keep, since its bonds change only over high barriers.", "The groups are judged by their atoms' distances, and leave out bonds to metals.", "A label such as C1 counts that element's sites, in the structure's order.", "The formation energy is relative to graphite, H₂ molecules, O₂ molecules, N₂ molecules and orthorhombic S₈.", "Our list of phases has no other structure of this formula, so none was compared."], "caution": "Some of these results are doubtful; see the notes after them.", "structure": {"cell": {"a": 7.295, "b": 7.836, "c": 11.715, "alpha": 88.25, "beta": 82.59, "gamma": 83.8}, "sites": [["C", "2i", 0.0107, 0.0299, 0.0522], ["C", "2i", 0.0116, 0.4264, 0.8891], ["C", "2i", 0.0233, 0.3529, 0.7779], ["C", "2i", 0.0931, 0.1045, 0.2433], ["C", "2i", 0.1302, 0.621, 0.285], ["C", "2i", 0.138, 0.8633, 0.8789], ["C", "2i", 0.1564, 0.4752, 0.0651], ["C", "2i", 0.1678, 0.399, 0.9516], ["C", "2i", 0.1877, 0.2539, 0.7324], ["C", "2i", 0.2061, 0.7239, 0.6889], ["C", "2i", 0.2905, 0.5266, 0.239], ["C", "2i", 0.304, 0.4544, 0.1301], ["C", "2i", 0.3185, 0.84, 0.6078], ["C", "2i", 0.3263, 0.299, 0.9032], ["C", "2i", 0.3363, 0.2271, 0.7945], ["C", "2i", 0.4456, 0.7404, 0.5143], ["H", "2i", 0.1208, 0.6514, 0.6425], ["H", "2i", 0.1182, 0.6791, 0.3689], ["H", "2i", 0.1936, 0.2003, 0.6477], ["H", "2i", 0.221, 0.9325, 0.5685], ["H", "2i", 0.295, 0.6345, 0.7365], ["H", "2i", 0.3675, 0.6639, 0.4652], ["H", "2i", 0.4093, 0.5081, 0.2864], ["H", "2i", 0.4005, 0.9112, 0.6578], ["H", "2i", 0.4334, 0.3807, 0.0978], ["H", "2i", 0.446, 0.2749, 0.9494], ["H", "2i", 0.4629, 0.1506, 0.7595], ["H", "2i", 0.4474, 0.346, 0.4502], ["H", "2i", 0.5152, 0.8286, 0.454], ["O", "2i", 0.2901, 0.8154, 0.9078], ["N", "2i", 0.0802, 0.824, 0.7752], ["S", "2i", 0.1905, 0.1143, 0.3611], ["S", "2i", 0.2056, 0.9919, 0.1224]], "relaxed_in": "r²SCAN+rVV10", "before_relaxation": {"source": "a measured one from the Crystallography Open Database", "space_group": "P-1", "cell": {"a": 7.365, "b": 8.101, "c": 12.063, "alpha": 88.18, "beta": 82.11, "gamma": 83.41}, "sites": [["C", "2i", 0.0115, 0.0251, 0.051], ["C", "2i", 0.0109, 0.431, 0.8904], ["C", "2i", 0.0221, 0.364, 0.7829], ["C", "2i", 0.0982, 0.0859, 0.2369], ["C", "2i", 0.1296, 0.6062, 0.2781], ["C", "2i", 0.1337, 0.869, 0.8789], ["C", "2i", 0.1546, 0.4702, 0.0629], ["C", "2i", 0.1651, 0.3999, 0.9517], ["C", "2i", 0.1854, 0.2647, 0.7373], ["C", "2i", 0.1941, 0.7378, 0.6921], ["C", "2i", 0.2872, 0.512, 0.2323], ["C", "2i", 0.2994, 0.4453, 0.1268], ["C", "2i", 0.3116, 0.8421, 0.6118], ["C", "2i", 0.3209, 0.3015, 0.9026], ["C", "2i", 0.3298, 0.2358, 0.7971], ["C", "2i", 0.4317, 0.7391, 0.5219], ["H", "2i", 0.1185, 0.6791, 0.6505], ["H", "2i", 0.1225, 0.6503, 0.349], ["H", "2i", 0.1935, 0.2195, 0.6667], ["H", "2i", 0.2321, 0.926, 0.5769], ["H", "2i", 0.2737, 0.6556, 0.7284], ["H", "2i", 0.3566, 0.675, 0.4851], ["H", "2i", 0.3869, 0.4927, 0.2725], ["H", "2i", 0.3893, 0.8987, 0.6532], ["H", "2i", 0.4079, 0.3819, 0.0977], ["H", "2i", 0.4217, 0.2792, 0.9417], ["H", "2i", 0.4363, 0.1709, 0.7667], ["H", "2i", 0.4782, 0.3342, 0.4448], ["H", "2i", 0.4933, 0.8112, 0.4682], ["O", "2i", 0.2824, 0.8161, 0.9049], ["N", "2i", 0.0741, 0.8389, 0.7779], ["S", "2i", 0.198, 0.0904, 0.3494], ["S", "2i", 0.2052, 0.979, 0.1179]]}}, "values": {"formation_energy_eV_per_atom": -0.075, "energy_above_hull_meV_per_atom": 157, "cohesive_energy_eV_per_atom": 5.15, "band_gap_eV": 0.85, "gap_is_direct": true, "least_direct_gap_eV": 0.85, "density_g_per_cm3": 1.51, "volume_Å3_per_atom": 10.0, "magnetic_order": "none", "covalent_groups_of_non_metals_per_formula_unit": {"C12H14N2O2S4": 1, "C20H12": 1}, "dimensions_of_bonding": 0, "is_polar": false, "nearest_neighbours_Å": {"C–H": 1.08, "C–O": 1.22, "C–C": 1.36, "C–N": 1.37, "C–S": 1.64}, "neighbours": {"C1": "2 C at 1.36 and 1.47 Å (122° apart) and 1 S at 1.73 Å", "C2, C3, C7 and C8": "3 C at 1.39 to 1.46 Å", "C4": "1 N at 1.37 Å and 2 S at 1.64 and 1.75 Å", "C5, C9, C11, C12, C14 and C15": "1 H at 1.08 to 1.09 Å and 2 C at 1.37 to 1.41 Å (C–C–C 120 to 122°)", "C6": "1 O at 1.22 Å, 1 N at 1.39 Å and 1 C at 1.47 Å", "C10": "2 H at 1.09 Å (109° apart), 1 N at 1.46 Å and 1 C at 1.52 Å (N–C–C 111°)", "C13": "2 H at 1.09 Å (108° apart) and 2 C at 1.52 Å (C–C–C 112°)", "C16": "3 H at 1.09 Å and 1 C at 1.52 Å", "H1, H2, H3, H4, H5, H6, H7, H8, H9, H10, H11, H12 and H13": "1 C at 1.08 to 1.09 Å", "O": "1 C at 1.22 Å", "N": "3 C (1 at 1.37, 1 at 1.39 and 1 at 1.46 Å)", "S1": "1 C at 1.64 Å", "S2": "2 C at 1.73 and 1.75 Å (91° apart)"}, "lowest_mixture_of_other_formulas": [{"formula": "C", "share_of_atoms": 0.432}, {"formula": "CH4", "space_group": "I-43m", "share_of_atoms": 0.265, "formation_energy_eV_per_atom": -0.258, "structure_is_from": "the Materials Project"}, {"formula": "(NH4)2S5", "space_group": "P2_1/c", "share_of_atoms": 0.171, "formation_energy_eV_per_atom": -0.3, "structure_is_from": "the Materials Project"}, {"formula": "H2O", "space_group": "R-3", "share_of_atoms": 0.091, "formation_energy_eV_per_atom": -1.067, "structure_is_from": "the Materials Project"}, {"formula": "(NH4)2S", "space_group": "Fm-3m", "share_of_atoms": 0.042, "formation_energy_eV_per_atom": -0.377, "structure_is_from": "OQMD"}], "energy_above_that_mixture_meV_per_atom": 157}, "measured": ["Measured at 298 K: a = 7.365 Å, b = 8.101 Å, c = 12.063 Å, α = 88.18°, β = 82.11° and γ = 83.41° (Fan et al., CrystEngComm, 2019; COD 7233021). The relaxed volume is 6.8% smaller. In the measured cell, the relaxed fractional coordinates put every atom but H within 0.24 Å of its measured place, and every H within 0.34 Å. A measured place of H is often rough, above all where it was found with X-rays, which hardly see H and put it too near the atom that it is bonded to."], "notes_on_the_results": {"notes": ["DFT reaches this structure both by itself and after a learned potential has taken the relaxation's first steps. No distortion of lower symmetry was looked for, except any that an order of spins or orbitals brings, so the crystal may be unstable against one.", "Its volume ends 7% smaller than in the measured structure from which it began. The calculation leaves out thermal and zero-point expansion.", "The strongest bonds, judged by their lengths, form separate C₁₂H₁₄O₂N₂S₄ and C₂₀H₁₂ groups, and the shortest contact between those is H–H at 2.25 Å. Between atoms other than H it is C–C at 3.35 Å.", "No moments survive from a start with parallel spins.", "The band gap is direct, at the zone-boundary point k = (0.5, 0, 0). Here k is in the reciprocal axes of the conventional cell.", "In our tests on crystals of molecules, so narrow a gap in r²SCAN+rVV10 was typically 25 to 40% narrower than HSE06's, which may itself be too narrow."]}, "run_times": {"relaxation_and_ground_state": ["The learned potential PET-MAD, first guess at the structure, which DFT may not use (66 atoms): 62 s on 4 vCPUs (AMD EPYC).", "r²SCAN+rVV10 single point, 2 runs (66 atoms, spin-polarised): 7 s (12 k-points) and 10 s (18 k-points) on 16 vCPUs (AMD EPYC).", "r²SCAN+rVV10 relaxation, 5 runs (66 atoms): from 18 s (18 k-points, 7 steps) to 52 s (72 k-points, 2 steps) on 16 vCPUs, summing to 2.8 min.", "r²SCAN+rVV10 single point with band energies, 3 runs (66 atoms, 40 k-points): from 23 s (bands at 15 k-points) to 40 s (bands at 46 k-points) on 16 vCPUs (Intel Xeon), summing to 98 s.", "Together these used 80 vCPU-minutes."]}}